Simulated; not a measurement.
{"series": "abstraction by a radical, as the crystal changes (reaction: CH₃(g) + H* → CH₄(g); face: (111); cover of the other sites: H)", "what_changes": "the crystal", "about": "These values are gathered from the members' own records, and the series may have further members that aren't given here. A pair of members is compared in the methods that have both. The methods disagree on it if two put it in opposite orders, each by more than any stated margin, and it's otherwise too close to tell if one is within that margin. Signs are counted likewise. A percentage is null where the mean size is within the margin. Agreement between methods doesn't show that they're right.", "quantities": [{"quantity": "the barrier from the lowest earlier minimum on the surface to the saddle, in eV", "methods_and_checks": ["Plane-wave PAW DFT on slabs in the DFT code, with no zero-point terms. A learned potential proposed the structures, r²SCAN+rVV10 converged them, and any other method is a single point on those. This sort of step missed our check against measurements. Against 3 measured activation energies for an H atom to take hydrogen from silicon or diamond, with zero-point terms added and the lowest of our mechanisms for each, r²SCAN+rVV10 was off by 0.15 eV on average (131% of their mean size), and too low in each. Most of that error is diamond's, as silicon has almost no barrier. RPBE has no dispersion term, so can put a state that dispersion binds, as it does a large adsorbed molecule, far too high. The methods' agreement is therefore also counted without it. A value “on a cluster” is a hybrid's on the slab, corrected to the named method on a cluster that is cut from it, and so isn't independent of that hybrid's."], "members": [{"member": "Ge, at a surface Ge atom", "note": "A path with no barrier was found."}, {"member": "Si, at a surface Si atom", "r²SCAN+rVV10": 0.06, "CCSD(T) on a cluster": 0.16, "HSE06-D3(BJ)": 0.06, "rev-vdW-DF2": -0.01, "RPBE": 0.05, "ωB97M-V on a cluster": 0.15}, {"member": "diamond, at a surface C atom", "r²SCAN+rVV10": 0.35, "CCSD(T) on a cluster": 0.55, "HSE06-D3(BJ)": 0.38, "rev-vdW-DF2": 0.23, "RPBE": 0.43, "ωB97M-V": 0.53}], "agreement": {"margin": 0.03, "all methods but CCSD(T) on a cluster and RPBE and ωB97M-V on a cluster": {"on_each_member's_sign": {"agree": 1, "disagree": 0, "too_close_to_tell": 1}, "on_each_pair's_order": {"agree": 1, "disagree": 0}}, "all methods": {"on_each_member's_sign": {"agree": 1, "disagree": 0, "too_close_to_tell": 1}, "on_each_pair's_order": {"agree": 1, "disagree": 0}}, "HSE06-D3(BJ) against r²SCAN+rVV10": {"on_each_member's_sign": {"agree": 2, "disagree": 0}, "on_each_pair's_order": {"agree": 1, "disagree": 0}, "mean_difference": 0.015, "mean_absolute_difference_as_percent_of_the_mean_size": 7.3, "mean_absolute_difference_in_changes_between_members_as_percent_of_their_mean_size": 10.3}, "rev-vdW-DF2 against r²SCAN+rVV10": {"on_each_member's_sign": {"agree": 1, "disagree": 0, "too_close_to_tell": 1}, "on_each_pair's_order": {"agree": 1, "disagree": 0}, "mean_difference": -0.095, "mean_absolute_difference_as_percent_of_the_mean_size": 46.3, "mean_absolute_difference_in_changes_between_members_as_percent_of_their_mean_size": 17.2}, "CCSD(T) on a cluster against r²SCAN+rVV10": {"on_each_member's_sign": {"agree": 2, "disagree": 0}, "on_each_pair's_order": {"agree": 1, "disagree": 0}, "mean_difference": 0.15, "mean_absolute_difference_as_percent_of_the_mean_size": 73.2, "mean_absolute_difference_in_changes_between_members_as_percent_of_their_mean_size": 34.5}, "RPBE against r²SCAN+rVV10": {"on_each_member's_sign": {"agree": 2, "disagree": 0}, "on_each_pair's_order": {"agree": 1, "disagree": 0}, "mean_difference": 0.035, "mean_absolute_difference_as_percent_of_the_mean_size": 22.0, "mean_absolute_difference_in_changes_between_members_as_percent_of_their_mean_size": 31.0}}}, {"quantity": "the largest rise on the whole way from the reactants to the products, any desorption included, in eV", "methods_and_checks": ["Plane-wave PAW DFT on slabs in the DFT code, with no zero-point terms. A learned potential proposed the structures, r²SCAN+rVV10 converged them, and any other method is a single point on those. This sort of step missed our check against measurements. Against 3 measured activation energies for an H atom to take hydrogen from silicon or diamond, with zero-point terms added and the lowest of our mechanisms for each, r²SCAN+rVV10 was off by 0.15 eV on average (131% of their mean size), and too low in each. Most of that error is diamond's, as silicon has almost no barrier. RPBE has no dispersion term, so can put a state that dispersion binds, as it does a large adsorbed molecule, far too high. The methods' agreement is therefore also counted without it. A value “on a cluster” is a hybrid's on the slab, corrected to the named method on a cluster that is cut from it, and so isn't independent of that hybrid's."], "members": [{"member": "Ge, at a surface Ge atom", "note": "No saddle was found. Its own record lists a doubt.", "r²SCAN+rVV10": 0.09, "CCSD(T) on a cluster": 0.11, "HSE06-D3(BJ)": 0.13, "rev-vdW-DF2": 0.09, "RPBE": 0.02, "ωB97M-V on a cluster": 0.11}, {"member": "Si, at a surface Si atom", "r²SCAN+rVV10": 0.08, "CCSD(T) on a cluster": 0.16, "HSE06-D3(BJ)": 0.13, "rev-vdW-DF2": 0.1, "RPBE": 0.08, "ωB97M-V on a cluster": 0.15}, {"member": "diamond, at a surface C atom", "r²SCAN+rVV10": 0.35, "CCSD(T) on a cluster": 0.55, "HSE06-D3(BJ)": 0.38, "rev-vdW-DF2": 0.23, "RPBE": 0.48, "ωB97M-V": 0.53}], "agreement": {"margin": 0.03, "all methods but CCSD(T) on a cluster and RPBE and ωB97M-V on a cluster": {"on_each_member's_sign": {"agree": 3, "disagree": 0}, "on_each_pair's_order": {"agree": 2, "disagree": 0, "too_close_to_tell": 1}}, "all methods": {"on_each_member's_sign": {"agree": 2, "disagree": 0, "too_close_to_tell": 1}, "on_each_pair's_order": {"agree": 2, "disagree": 0, "too_close_to_tell": 1}}, "HSE06-D3(BJ) against r²SCAN+rVV10": {"on_each_member's_sign": {"agree": 3, "disagree": 0}, "on_each_pair's_order": {"agree": 2, "disagree": 0, "too_close_to_tell": 1}, "mean_difference": 0.04, "mean_absolute_difference_as_percent_of_the_mean_size": 23.1, "mean_absolute_difference_in_changes_between_members_as_percent_of_their_mean_size": 7.4}, "rev-vdW-DF2 against r²SCAN+rVV10": {"on_each_member's_sign": {"agree": 3, "disagree": 0}, "on_each_pair's_order": {"agree": 2, "disagree": 0, "too_close_to_tell": 1}, "mean_difference": -0.0333, "mean_absolute_difference_as_percent_of_the_mean_size": 26.9, "mean_absolute_difference_in_changes_between_members_as_percent_of_their_mean_size": 51.9}, "CCSD(T) on a cluster against r²SCAN+rVV10": {"on_each_member's_sign": {"agree": 3, "disagree": 0}, "on_each_pair's_order": {"agree": 2, "disagree": 0, "too_close_to_tell": 1}, "mean_difference": 0.1, "mean_absolute_difference_as_percent_of_the_mean_size": 57.7, "mean_absolute_difference_in_changes_between_members_as_percent_of_their_mean_size": 66.7}, "RPBE against r²SCAN+rVV10": {"on_each_member's_sign": {"agree": 2, "disagree": 0, "too_close_to_tell": 1}, "on_each_pair's_order": {"agree": 2, "disagree": 0, "too_close_to_tell": 1}, "mean_difference": 0.02, "mean_absolute_difference_as_percent_of_the_mean_size": 38.5, "mean_absolute_difference_in_changes_between_members_as_percent_of_their_mean_size": 74.1}, "ωB97M-V on a cluster against r²SCAN+rVV10": {"on_each_member's_sign": {"agree": 2, "disagree": 0}, "on_each_pair's_order": {"agree": 0, "disagree": 0, "too_close_to_tell": 1}, "mean_difference": 0.045, "mean_absolute_difference_as_percent_of_the_mean_size": 52.9, "mean_absolute_difference_in_changes_between_members_as_percent_of_their_mean_size": null}}}, {"quantity": "the saddle's energy from the gas, in eV", "methods_and_checks": ["Plane-wave PAW DFT on slabs in the DFT code, with no zero-point terms. A learned potential proposed the structures, r²SCAN+rVV10 converged them, and any other method is a single point on those. This sort of step missed our check against measurements. Against 3 measured activation energies for an H atom to take hydrogen from silicon or diamond, with zero-point terms added and the lowest of our mechanisms for each, r²SCAN+rVV10 was off by 0.15 eV on average (131% of their mean size), and too low in each. Most of that error is diamond's, as silicon has almost no barrier. RPBE has no dispersion term, so can put a state that dispersion binds, as it does a large adsorbed molecule, far too high. The methods' agreement is therefore also counted without it. A value “on a cluster” is a hybrid's on the slab, corrected to the named method on a cluster that is cut from it, and so isn't independent of that hybrid's."], "members": [{"member": "Ge, at a surface Ge atom", "note": "A path with no barrier was found."}, {"member": "Si, at a surface Si atom", "r²SCAN+rVV10": -0.03, "CCSD(T) on a cluster": 0.06, "HSE06-D3(BJ)": -0.07, "rev-vdW-DF2": -0.12, "RPBE": 0.08, "ωB97M-V on a cluster": 0.05}, {"member": "diamond, at a surface C atom", "r²SCAN+rVV10": 0.23, "CCSD(T) on a cluster": 0.42, "HSE06-D3(BJ)": 0.25, "rev-vdW-DF2": 0.11, "RPBE": 0.48, "ωB97M-V": 0.39}], "agreement": {"margin": 0.03, "all methods but CCSD(T) on a cluster and RPBE and ωB97M-V on a cluster": {"on_each_member's_sign": {"agree": 1, "disagree": 0, "too_close_to_tell": 1}, "on_each_pair's_order": {"agree": 1, "disagree": 0}}, "all methods": {"on_each_member's_sign": {"agree": 1, "disagree": 1}, "on_each_pair's_order": {"agree": 1, "disagree": 0}}, "HSE06-D3(BJ) against r²SCAN+rVV10": {"on_each_member's_sign": {"agree": 1, "disagree": 0, "too_close_to_tell": 1}, "on_each_pair's_order": {"agree": 1, "disagree": 0}, "mean_difference": -0.01, "mean_absolute_difference_as_percent_of_the_mean_size": 23.1, "mean_absolute_difference_in_changes_between_members_as_percent_of_their_mean_size": 23.1}, "rev-vdW-DF2 against r²SCAN+rVV10": {"on_each_member's_sign": {"agree": 1, "disagree": 0, "too_close_to_tell": 1}, "on_each_pair's_order": {"agree": 1, "disagree": 0}, "mean_difference": -0.105, "mean_absolute_difference_as_percent_of_the_mean_size": 80.8, "mean_absolute_difference_in_changes_between_members_as_percent_of_their_mean_size": 11.5}, "CCSD(T) on a cluster against r²SCAN+rVV10": {"on_each_member's_sign": {"agree": 1, "disagree": 0, "too_close_to_tell": 1}, "on_each_pair's_order": {"agree": 1, "disagree": 0}, "mean_difference": 0.14, "mean_absolute_difference_as_percent_of_the_mean_size": 107.7, "mean_absolute_difference_in_changes_between_members_as_percent_of_their_mean_size": 38.5}, "RPBE against r²SCAN+rVV10": {"on_each_member's_sign": {"agree": 1, "disagree": 0, "too_close_to_tell": 1}, "on_each_pair's_order": {"agree": 1, "disagree": 0}, "mean_difference": 0.18, "mean_absolute_difference_as_percent_of_the_mean_size": 138.5, "mean_absolute_difference_in_changes_between_members_as_percent_of_their_mean_size": 53.8}}}, {"quantity": "the adsorption energy, in eV", "methods_and_checks": ["Plane-wave PAW DFT on slabs in the DFT code, with no zero-point terms. A learned potential proposed the structures, r²SCAN+rVV10 converged them, and any other method is a single point on those. This sort of step missed our check against measurements. Against 3 measured activation energies for an H atom to take hydrogen from silicon or diamond, with zero-point terms added and the lowest of our mechanisms for each, r²SCAN+rVV10 was off by 0.15 eV on average (131% of their mean size), and too low in each. Most of that error is diamond's, as silicon has almost no barrier. RPBE has no dispersion term, so can put a state that dispersion binds, as it does a large adsorbed molecule, far too high. The methods' agreement is therefore also counted without it. A value “on a cluster” is a hybrid's on the slab, corrected to the named method on a cluster that is cut from it, and so isn't independent of that hybrid's."], "members": [{"member": "Ge, at a surface Ge atom", "note": "Its own record lists a doubt.", "r²SCAN+rVV10": -0.08, "CCSD(T) on a cluster": -0.06, "HSE06-D3(BJ)": -0.11, "rev-vdW-DF2": -0.12, "RPBE": 0.02, "ωB97M-V on a cluster": -0.07}, {"member": "Si, at a surface Si atom", "r²SCAN+rVV10": -0.08, "CCSD(T) on a cluster": -0.1, "HSE06-D3(BJ)": -0.12, "rev-vdW-DF2": -0.11, "RPBE": 0.03, "ωB97M-V on a cluster": -0.11}, {"member": "diamond, at a surface C atom", "r²SCAN+rVV10": -0.12, "CCSD(T) on a cluster": -0.13, "HSE06-D3(BJ)": -0.13, "rev-vdW-DF2": -0.13, "RPBE": 0.05, "ωB97M-V": -0.14}], "agreement": {"margin": 0.03, "all methods but CCSD(T) on a cluster and RPBE and ωB97M-V on a cluster": {"on_each_member's_sign": {"agree": 3, "disagree": 0}, "on_each_pair's_order": {"agree": 0, "disagree": 0, "too_close_to_tell": 3}}, "all methods": {"on_each_member's_sign": {"agree": 0, "disagree": 1, "too_close_to_tell": 2}, "on_each_pair's_order": {"agree": 0, "disagree": 0, "too_close_to_tell": 3}}, "HSE06-D3(BJ) against r²SCAN+rVV10": {"on_each_member's_sign": {"agree": 3, "disagree": 0}, "on_each_pair's_order": {"agree": 0, "disagree": 0, "too_close_to_tell": 3}, "mean_difference": -0.0267, "mean_absolute_difference_as_percent_of_the_mean_size": 28.6, "mean_absolute_difference_in_changes_between_members_as_percent_of_their_mean_size": null}, "rev-vdW-DF2 against r²SCAN+rVV10": {"on_each_member's_sign": {"agree": 3, "disagree": 0}, "on_each_pair's_order": {"agree": 0, "disagree": 0, "too_close_to_tell": 3}, "mean_difference": -0.0267, "mean_absolute_difference_as_percent_of_the_mean_size": 28.6, "mean_absolute_difference_in_changes_between_members_as_percent_of_their_mean_size": null}, "CCSD(T) on a cluster against r²SCAN+rVV10": {"on_each_member's_sign": {"agree": 3, "disagree": 0}, "on_each_pair's_order": {"agree": 1, "disagree": 0, "too_close_to_tell": 2}, "mean_difference": -0.00333, "mean_absolute_difference_as_percent_of_the_mean_size": 17.9, "mean_absolute_difference_in_changes_between_members_as_percent_of_their_mean_size": null}, "RPBE against r²SCAN+rVV10": {"on_each_member's_sign": {"agree": 0, "disagree": 1, "too_close_to_tell": 2}, "on_each_pair's_order": {"agree": 0, "disagree": 0, "too_close_to_tell": 3}, "mean_difference": 0.127, "mean_absolute_difference_as_percent_of_the_mean_size": 135.7, "mean_absolute_difference_in_changes_between_members_as_percent_of_their_mean_size": null}, "ωB97M-V on a cluster against r²SCAN+rVV10": {"on_each_member's_sign": {"agree": 2, "disagree": 0}, "on_each_pair's_order": {"agree": 0, "disagree": 0, "too_close_to_tell": 1}, "mean_difference": -0.01, "mean_absolute_difference_as_percent_of_the_mean_size": 25.0, "mean_absolute_difference_in_changes_between_members_as_percent_of_their_mean_size": null}}}, {"quantity": "the reaction energy, in eV", "methods_and_checks": ["Plane-wave PAW DFT on slabs in the DFT code, with no zero-point terms. A learned potential proposed the structures, r²SCAN+rVV10 converged them, and any other method is a single point on those. This sort of step missed our check against measurements. Against 3 measured activation energies for an H atom to take hydrogen from silicon or diamond, with zero-point terms added and the lowest of our mechanisms for each, r²SCAN+rVV10 was off by 0.15 eV on average (131% of their mean size), and too low in each. Most of that error is diamond's, as silicon has almost no barrier. RPBE has no dispersion term, so can put a state that dispersion binds, as it does a large adsorbed molecule, far too high. The methods' agreement is therefore also counted without it. A value “on a cluster” is a hybrid's on the slab, corrected to the named method on a cluster that is cut from it, and so isn't independent of that hybrid's."], "members": [{"member": "Ge, at a surface Ge atom", "note": "Its own record lists a doubt.", "r²SCAN+rVV10": -1.51, "CCSD(T) on a cluster": -1.55, "HSE06-D3(BJ)": -1.61, "rev-vdW-DF2": -1.73, "RPBE": -1.7, "ωB97M-V on a cluster": -1.62}, {"member": "Si, at a surface Si atom", "r²SCAN+rVV10": -1.19, "CCSD(T) on a cluster": -1.24, "HSE06-D3(BJ)": -1.32, "rev-vdW-DF2": -1.32, "RPBE": -1.31, "ωB97M-V on a cluster": -1.24}, {"member": "diamond, at a surface C atom", "r²SCAN+rVV10": -0.28, "CCSD(T) on a cluster": -0.15, "HSE06-D3(BJ)": -0.29, "rev-vdW-DF2": -0.34, "RPBE": -0.44, "ωB97M-V": -0.2}], "agreement": {"margin": 0.03, "all methods but CCSD(T) on a cluster and RPBE and ωB97M-V on a cluster": {"on_each_member's_sign": {"agree": 3, "disagree": 0}, "on_each_pair's_order": {"agree": 3, "disagree": 0}}, "all methods": {"on_each_member's_sign": {"agree": 3, "disagree": 0}, "on_each_pair's_order": {"agree": 3, "disagree": 0}}, "HSE06-D3(BJ) against r²SCAN+rVV10": {"on_each_member's_sign": {"agree": 3, "disagree": 0}, "on_each_pair's_order": {"agree": 3, "disagree": 0}, "mean_difference": -0.08, "mean_absolute_difference_as_percent_of_the_mean_size": 8.1, "mean_absolute_difference_in_changes_between_members_as_percent_of_their_mean_size": 9.8}, "rev-vdW-DF2 against r²SCAN+rVV10": {"on_each_member's_sign": {"agree": 3, "disagree": 0}, "on_each_pair's_order": {"agree": 3, "disagree": 0}, "mean_difference": -0.137, "mean_absolute_difference_as_percent_of_the_mean_size": 13.8, "mean_absolute_difference_in_changes_between_members_as_percent_of_their_mean_size": 13.0}, "CCSD(T) on a cluster against r²SCAN+rVV10": {"on_each_member's_sign": {"agree": 3, "disagree": 0}, "on_each_pair's_order": {"agree": 3, "disagree": 0}, "mean_difference": 0.0133, "mean_absolute_difference_as_percent_of_the_mean_size": 7.4, "mean_absolute_difference_in_changes_between_members_as_percent_of_their_mean_size": 14.6}, "RPBE against r²SCAN+rVV10": {"on_each_member's_sign": {"agree": 3, "disagree": 0}, "on_each_pair's_order": {"agree": 3, "disagree": 0}, "mean_difference": -0.157, "mean_absolute_difference_as_percent_of_the_mean_size": 15.8, "mean_absolute_difference_in_changes_between_members_as_percent_of_their_mean_size": 5.7}, "ωB97M-V on a cluster against r²SCAN+rVV10": {"on_each_member's_sign": {"agree": 2, "disagree": 0}, "on_each_pair's_order": {"agree": 1, "disagree": 0}, "mean_difference": -0.08, "mean_absolute_difference_as_percent_of_the_mean_size": 5.9, "mean_absolute_difference_in_changes_between_members_as_percent_of_their_mean_size": 18.8}}}]}